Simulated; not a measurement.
{"formula": "C14H12Br2O2", "space_group": "P-1", "property": "orbital make-up of the electronic states", "method": {"name": "r²SCAN+rVV10, with Löwdin's projections of the states", "program": "our DFT code", "known_error": "In our tests on 61 crystals, our DFT code and VASP agreed within 0.05 eV on a centre and 1 point on a share nine times in ten, but another choice of orbitals often changes a share by 10 to 60% of itself, and typically moves a centre by 0.1 eV, or by 0.3 for an early metal's d and 0.7 for a metal's p."}, "notes": ["Our DFT code projects the states on free atoms' orbitals, made orthogonal by Löwdin's method, and our own script averages over energy, so counts and shares are approximate.", "A shell's centre is the mean energy of the middle 80% of its filled states, over all its element's atoms, and its marks are the means around their 10% and 90% points. Its count includes its share of the bonds, so a formally empty shell has one too.", "What a shell has below the lowest energy that is counted, as in the 2s bands of N, O and F, is left out, so its count can be short.", "Energies are from the valence-band top, and states are counted down to −12 eV. A shell may have gaps between its marks, so its centre is a mean and needn't be a level. Weight in a distant band can pull a mark far out, and the centre too.", "The shares of the highest filled and the lowest empty state are means over any states that are degenerate with them. Those within 0.3 eV can differ, since a flatter band nearby can outweigh that state.", "The rest of the states lies in shells that aren't named, such as most elements' outer s, or in no orbital, as between the atoms.", "These states are calculated without spin–orbit coupling, which would split Br 4p.", "The remaining notes are on the crystal's structure and ground state.", "In a crystal of molecules, the gap in r²SCAN+rVV10 was typically 35 to 45% narrower than by G₀W₀ in our tests."], "structure": {"cell": {"a": 8.042, "b": 8.743, "c": 9.597, "alpha": 73.72, "beta": 80.7, "gamma": 72.45}, "sites": [["C", "2i", 0.0182, 0.1808, 0.1709], ["C", "2i", 0.0555, 0.6705, 0.0718], ["C", "2i", 0.0788, 0.2152, 0.8731], ["C", "2i", 0.09, 0.688, 0.9185], ["C", "2i", 0.1545, 0.0604, 0.1185], ["C", "2i", 0.1652, 0.5303, 0.1745], ["C", "2i", 0.1854, 0.0775, 0.9641], ["C", "2i", 0.1829, 0.3592, 0.4142], ["C", "2i", 0.2376, 0.5724, 0.8511], ["C", "2i", 0.2608, 0.9207, 0.21], ["C", "2i", 0.3208, 0.9543, 0.9123], ["C", "2i", 0.3088, 0.4136, 0.4779], ["C", "2i", 0.392, 0.8058, 0.1554], ["C", "2i", 0.4229, 0.8225, 1.0041], ["H", "2i", 0.0045, 0.8331, 0.7124], ["H", "2i", 0.1022, 0.2308, 0.7565], ["H", "2i", 0.0831, 0.3207, 0.4964], ["H", "2i", 0.2259, 0.6007, 0.7344], ["H", "2i", 0.2378, 0.4435, 0.8989], ["H", "2i", 0.2398, 0.5184, 0.5243], ["H", "2i", 0.2508, 0.2593, 0.3614], ["H", "2i", 0.3641, 0.5836, 0.868], ["H", "2i", 0.3722, 0.3112, 0.5641], ["H", "2i", 0.4105, 0.4477, 0.3955], ["H", "2i", 0.4713, 0.7, 0.2279], ["H", "2i", 0.5245, 0.7296, 0.9618], ["O", "2i", 0.0827, 0.4957, 0.308], ["O", "2i", 0.3134, 0.454, 0.1431], ["Br", "2i", 0.2203, 0.8878, 0.4156], ["Br", "2i", 0.362, 0.9662, 0.7094]], "relaxed_in": "r²SCAN+rVV10", "starting_structure": "a measured one from the Crystallography Open Database"}, "values": {"filled_shells": {"C 2p": {"electrons_per_atom": 2.7, "centre_eV": -5.01, "lower_mark_eV": -9.1, "upper_mark_eV": -1.5}, "H 1s": {"electrons_per_atom": 0.7, "centre_eV": -5.33, "lower_mark_eV": -9.8, "upper_mark_eV": -3.0}, "O 2p": {"electrons_per_atom": 4.5, "centre_eV": -4.16, "lower_mark_eV": -8.2, "upper_mark_eV": -1.3}, "Br 4p": {"electrons_per_atom": 5.0, "centre_eV": -2.62, "lower_mark_eV": -5.8, "upper_mark_eV": -1.3}}, "shares_within_0.3_eV_of_the_valence_band_top_percent": {"C 2p": 74, "Br 4p": 22, "H 1s": 1, "O 2p": 1, "the rest": 1}, "shares_within_0.3_eV_of_the_conduction_band_bottom_percent": {"C 2p": 85, "O 2p": 9, "Br 4p": 2, "H 1s": 1, "the rest": 4}, "shares_of_the_highest_filled_state_percent": {"C 2p": 78, "Br 4p": 19, "H 1s": 1, "O 2p": 1, "the rest": 1}, "shares_of_the_lowest_empty_state_percent": {"C 2p": 84, "O 2p": 8, "Br 4p": 2, "H 1s": 1, "the rest": 5}}, "ground_state": {"method": "r²SCAN+rVV10", "program": "our DFT code", "energy_above_hull_meV_per_atom": 184, "magnetic_order": "none"}, "notes_on_the_results": {"notes": ["The remaining notes are on the crystal's structure and ground state.", "Its volume ends 7% smaller than in the measured structure from which it began. The calculation leaves out thermal and zero-point expansion."]}, "run_times": {"this_property": ["Our DFT code, r²SCAN+rVV10 single point with density of states (60 atoms, 36 k-points, 336-point k-mesh for the density of states): 4.3 min on 16 vCPUs (Intel Xeon)."]}}